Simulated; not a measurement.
{"formula": "Li3Y2ScSe6", "space_group": "C2/m", "property": "effective masses", "method": {"name": "r²SCAN without spin–orbit coupling or phonons, as the bare bands' conductivity masses, averaged over each edge's carriers at 300 K", "program": "The DFT code and BoltzTraP2 26.3.1", "known_error": "In our tests against HSE06 with spin–orbit coupling, r²SCAN's mean masses were 8% off for the electrons of 12 semiconductors and 13% off for the holes of nine, which were mostly too light."}, "notes": ["A carrier's mass is the harmonic mean over directions.", "The distance to the next band is the least at one k-point, among the states within 0.1 eV of the edge.", "Coordinates of k are in the reciprocal axes of the conventional cell.", "The remaining notes are on the crystal's structure and ground state.", "The gap in r²SCAN is typically 20 to 30% too narrow, by our tests."], "values": {"electron_mass_mₑ": 0.55, "electron_masses_by_direction_mₑ": {"along b": 0.47, "at 6° from the normal to the bc plane": 0.53, "at 6° from c": 0.7}, "electron_density_of_states_mass_mₑ": 1.2, "effective_density_of_conduction_states_at_300_K_per_cm3": 3.2e+19, "conduction_bottom_at": "zone-boundary point k = (0, 1, 0)", "distance_to_the_next_conduction_band_eV": 0.4, "hole_mass_mₑ": 0.79, "hole_masses_by_direction_mₑ": {"normal to the ab plane": 0.4, "along b": 1.6, "along a": 1.6}, "hole_density_of_states_mass_mₑ": 2.3, "effective_density_of_valence_states_at_300_K_per_cm3": 8.7e+19, "valence_top_at": "near k = (0.13, 0.12, −0.04)", "distance_to_the_next_valence_band_eV": 0.0}, "structure": {"cell": {"a": 6.926, "b": 11.997, "c": 6.859, "beta": 109.61}, "sites": [["Li", "2a", 0, 0, 0], ["Li", "4g", 0, 0.3369, 0], ["Y", "4h", 0, 0.167, 0.5], ["Sc", "2d", 0, 0.5, 0.5], ["Se", "4i", 0.2609, 0, 0.7463], ["Se", "8j", 0.2433, 0.3395, 0.7487]], "relaxed_in": "r²SCAN", "starting_structure": "a calculated one from the Alexandria database"}, "ground_state": {"method": "r²SCAN", "program": "dft", "energy_above_hull_meV_per_atom": 6, "magnetic_order": "none"}, "notes_on_the_results": {"notes": ["The valence band comes within 0.02 eV of its top at a point near k = (0, 0.22, 0) too."]}, "run_times": {"this_property": ["r²SCAN single point with band energies, 5 runs (12 atoms, 36 k-points): from 13 s (bands at 68 k-points) to 26 s (bands at 259 k-points) on 16 vCPUs (Intel Xeon), summing to 1.7 min.", "r²SCAN single point with band energies (12 atoms, 36 k-points, bands at 1 k-point): 9 s on 4 vCPUs (AMD EPYC).", "BoltzTraP2, band interpolation and Boltzmann transport (12 atoms, 6 bands, 575 irreducible k-points): 7 s on 4 vCPUs (AMD EPYC).", "Together these used 29 vCPU-minutes."]}}